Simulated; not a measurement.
{"formula": "AlTaO4", "space_group": "C2/m", "property": "point defect", "of": {"defect": "interstitial Al"}, "method": {"name": "r²SCAN supercell at one k-point, searched from several starting structures in PBEsol, corrected for its size, and set against HSE06's band edges", "program": "VASP 6.6.1, with our DFT code for the band edges and the permittivity, and pydefect 0.10.1 for the correction", "known_error": "This sort of defect wasn't checked systematically, but donors' levels deeper than 0.1 eV were 0.4 eV from measured ones on average, and anion vacancies' 0.6 eV; formation energies were 0.5 eV off for Schottky and Frenkel pairs, nearly all in halides, and a like calculation of neutral oxygen vacancies was 0.8 eV off."}, "notes": ["Charges from +3 to −1 were calculated, in a supercell of 96 atoms whose images lie 9.9 Å apart. There, at one mean-value k-point, away from Γ, VASP relaxed nine defect structures with PBEsol, and then, with r²SCAN, the best at each charge that the defect held. A relaxation stops, often at its first step in the second functional, once it is predicted to gain under 4 meV more in the first or 8 meV in the second, and that gain is counted. One that runs out of steps may have up to 50 meV left. The size correction (after Kumagai and Oba) uses a static permittivity of 9.0 to 13.3 by axis.", "The remaining notes are on the crystal's structure and ground state.", "A real form can lie above another if it is made at high pressure or temperature. DFT can also misrank two forms, as r²SCAN puts rutile above anatase, and hcp Co above bcc.", "In a wide-gap oxide of Ti, V, Nb, Ta, Mo or W, the gap in r²SCAN is typically 0 to 15% below the measured edge of absorption, by our tests."], "caution": "Some of these results are doubtful; see the notes after them.", "structure": {"cell": {"a": 12.131, "b": 3.779, "c": 6.457, "beta": 107.69}, "sites": [["Al", "4i", 0.2009, 0, 0.3208], ["Ta", "4i", 0.1057, 0, 0.7334], ["O", "4i", 0.0576, 0, 0.3646], ["O", "4i", 0.1413, 0, 0.026], ["O", "4i", 0.2623, 0, 0.642], ["O", "4i", 0.3585, 0, 0.2974]], "relaxed_in": "r²SCAN", "starting_structure": "a measured one from the Crystallography Open Database"}, "values": {"host_band_gap_eV": 5.74, "stable_charges": [3, 2, 1, -1], "transition_levels": [{"charges": "+3/+2", "above_valence_band_eV": 3.15, "below_conduction_band_eV": 2.6}, {"charges": "+2/+1", "above_valence_band_eV": 3.89, "below_conduction_band_eV": 1.86}, {"charges": "+1/-1", "above_valence_band_eV": 5.12, "below_conduction_band_eV": 0.63}], "formation_energy_with_fermi_level_at_valence_band_top_eV": {"+3": -7.45, "+2": -4.3, "+1": -0.42, "0": 4.87, "-1": 9.81}, "formation_energy_with_fermi_level_in_mid_gap_eV": 1.16, "growth_for_these_energies": {"favours_the_defect": "most", "chemical_potentials_from_elements_at_0_K_eV": {"Al": -1.77}, "in_equilibrium_with": ["solid Al₂O₃ from the Materials Project", "solid Al₂Ta₆O₁₁ from our own calculations"]}, "opposite_growth": {"chemical_potentials_from_elements_at_0_K_eV": {"Al": -6.74}, "in_equilibrium_with": ["O₂ gas at 1000 K and 1 bar", "solid Ta₂O₅ (structure by analogy)"], "adds_to_formation_energy_eV": 4.97}, "unpaired_electrons": {"+3": 0, "+2": 1, "+1": 0, "-1": 0}, "capture_of_a_carrier": {"charge_before": 2, "captures": "hole", "zero_phonon_line_eV": 3.15, "relaxation_energy_eV": 1.1, "mean_phonon_energy_meV": 65, "huang_rhys_factor": null, "classical_barrier_to_nonradiative_capture_eV": 0.95, "emission_peak_if_radiative_eV": 2.05, "emission_width_at_300_K_eV": 0.68}}, "ground_state": {"method": "r²SCAN", "program": "our DFT code", "energy_above_hull_meV_per_atom": 7, "magnetic_order": "none"}, "notes_on_the_results": {"notes": ["Aligned by the mean electrostatic potential, HSE06's valence-band top lies 0.76 eV below r²SCAN's, and its conduction-band bottom 0.33 eV above r²SCAN's, whose gap is 4.65 eV with the supercell's settings. These values leave out spin–orbit coupling, which hardly changes the ground state's gap. Unless it is said below, a deep level stays put while those edges move, so its depth changes by that edge's shift.", "The level (+1/−1) takes more than one electron at once (negative U), and there the charge 0 lies 0.17 eV higher.", "At a charge of +3, it has 4 O at 1.91 Å. At a charge of +2, with one unpaired electron and 43% of the atoms' spin on one Al, it has 3 O at 1.85 to 1.88 Å. At a charge of +1, it has 3 O at 1.90 to 1.95 Å. At a charge of −1, it has 2 O at 2.01 Å.", "From its element at 0 K, whatever else that would form, it costs 1.77 eV less.", "At a charge of +2 the defect can capture a hole from the valence-band top, which frees 3.15 eV. The atoms then move, by 7.8 amu^½ Å in mass-weighted distance, and give 1.10 eV to phonons, so the emission peaks at 2.05 eV. Of that relaxation, 0.25 eV is the correction for the cell's size, mostly for the ions' polarisation beyond it. The motion and its forces are only those within the cell. By the forces that set off that motion, the phonons' mean energy is 65 meV, and so the Huang–Rhys factor is 17. That makes the band 0.63 eV wide at half its height in the cold, and 0.68 eV at 300 K. The two states' parabolas cross 0.95 eV up, which is the classical barrier to capture without light. Any error in HSE06's gap passes into these energies. Stiff modes rule the phonons' mean energy, and far softer ones the atoms' motion, so that Huang–Rhys factor can't be trusted. The hole is taken from its band's edge, though by this method it first traps itself in this crystal, by 0.71 eV, which would lower the zero-phonon line by as much. In our tests in GaN, this method's emission peaks were 0.15 to 0.9 eV too low.", "O₂ is taken as no richer than at 1000 K and 1 bar, and all else is at 0 K. With the Fermi level less than 2.48 eV above the valence-band top its energy is below zero, so it would form until it had pushed the Fermi level back.", "The size correction reaches 2.0 eV, so the energy at a charge of +3 is less sure. Each charge's spin was chosen in PBEsol, at a k-point that splits degenerate levels, so a higher one may be the true one. Only its likeliest places were calculated, so a lower one may have been missed. Only the nearest neighbours are listed, so longer bonds may be left out. In such a compound of Ta, HSE06's gap may be too wide as well as too narrow, and the levels' depths err with it. The edges' error also passes into the formation energies of charged states, and of those with a shallow or localised carrier.", "The remaining notes are on the crystal's structure and ground state.", "The crystal lies 7 meV per atom above another structure of this formula, a measured one (COD 9004254) in space group Pbcn."]}, "run_times": {"this_property": ["Our DFT code, r²SCAN single point (12 atoms, 72 k-points): 5 s on 4 vCPUs (Intel Xeon Platinum 8375C).", "Our DFT code, HSE06 single point with band energies (12 atoms, 36 k-points, bands at 7 k-points): 35 s on 16 vCPUs (AMD EPYC).", "Our DFT code, r²SCAN single point with band energies (12 atoms, 128 k-points, bands at 4 k-points): 8 s on 4 vCPUs (AMD EPYC).", "Our DFT code, r²SCAN DFPT Γ-point phonons, permittivity and Born charges with their ground state (12 atoms, 72 k-points, further k-points of its own for the field's response): 15 s on 16 vCPUs (AMD EPYC).", "pydefect, finite-size charge corrections, 13 runs: 2 to 4 s each on 4 vCPUs (AMD EPYC), summing to 36 s.", "Its runs, timed or not, include those on the perfect crystal, and any on an element, but not those behind its hull of competing phases."]}}